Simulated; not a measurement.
{"formula": "Lu4AsS3", "space_group": "I4/mmm", "property": "plasma frequency and Fermi velocity", "method": {"name": "r²SCAN", "program": "The DFT code and BoltzTraP2 26.3.1", "known_error": "In our tests on 28 metals, its plasma frequencies missed the measured ones by 13% in the median and were mostly too high, most of all in the magnets Fe and FeSn, at 1.7 and 2.6 times the measured."}, "notes": ["BoltzTraP2 interpolated the bands from 2041 irreducible k-points. The sums over the Fermi surface are at 300 K, without spin–orbit coupling. The plasma frequency is Drude's, unscreened. All electrons are taken to have one mean free path λ, which isn't calculated. Correlations that make electrons heavier are left out."], "structure": {"cell": {"a": 5.449, "c": 10.886}, "sites": [["Lu", "4c", 0, 0.5, 0], ["Lu", "4e", 0, 0, 0.2513], ["As", "2a", 0, 0, 0], ["S", "2b", 0, 0, 0.5], ["S", "4d", 0, 0.5, 0.25]], "relaxed_in": "r²SCAN", "starting_structure": "a calculated one from the Open Quantum Materials Database"}, "values": {"plasma_frequency_eV": 6.1, "rms_fermi_velocity_1e5_m_per_s": 9.03, "resistivity_times_mean_free_path_1e-16_ohm_m2": 12.4, "lowest_plasma_frequency_eV": 5.71, "highest_plasma_frequency_eV": 6.29, "resistivity_times_mean_free_path_along_best_axis_1e-16_ohm_m2": 11.7, "resistivity_times_mean_free_path_along_worst_axis_1e-16_ohm_m2": 14.2}, "ground_state": {"method": "r²SCAN", "program": "dft", "energy_above_hull_meV_per_atom": 1, "magnetic_order": "none"}, "notes_on_the_results": {"notes": ["The plasma frequency is 6.29 eV in the ab plane and 5.71 along c, with a root mean square of 6.10. On their own k-mesh, these sums have 0.35 states per eV and atom at the Fermi level.", "The resistivity times λ is 11.7 × 10⁻¹⁶ Ω m² in the ab plane and 14.2 along c, with a harmonic mean of 12.4."]}, "run_times": {"this_property": ["r²SCAN single point with band energies, 2 runs (8 atoms, 245 k-points): 23 s (bands at 50 k-points) and 41 s (bands at 153 k-points) on 4 vCPUs (Intel Xeon).", "r²SCAN single point with band energies, 8 runs (8 atoms, 245 k-points): from 12 s (bands at 320 k-points) to 29 s (bands at 1,020 k-points) on 16 vCPUs (Intel Xeon), summing to 2.8 min.", "BoltzTraP2, band interpolation and Boltzmann transport, 5 runs (8 atoms, 6 bands): from 12 s (50 irreducible k-points) to 43 s (2,041 irreducible k-points) on 4 vCPUs (AMD EPYC), summing to 94 s.", "Together these used 56 vCPU-minutes."]}}